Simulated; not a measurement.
{"formula": "Sc3Ni7P4", "space_group": "C2/m", "property": "magnetic ground state among collinear orders", "method": {"name": "r²SCAN", "program": "dft", "known_error": "On metals of V to Ni other than oxides and halides in our tests, it told rightly whether a magnet has a net moment or is an antiferromagnet in 82 of 96, made strong magnets' net moments 14% too large on average, and gave moments to 13 of 22 that have no magnetic order. Its competing phases and elements may have used any of our builds. Put on one zero, their energies agreed within 0.13 meV per atom in nine of ten, but about one magnetic run in fifty ended in another state."}, "notes": ["The moments are spins alone, and a site's is that within a sphere whose radius is about 0.4 of its atom's shortest bond.", "A label such as Ni2 counts that element's sites, in the structure's order.", "Plain r²SCAN's moments in the antiferromagnetic metals that we tested were about right where the measured ones are large, but 1 to 2 μB too high where those are about 2 μB or less. Plain r²SCAN also gives moments, small or large, to many metals that have no magnetic order."], "caution": "Some of these results are doubtful; see the notes after them.", "values": {"magnetic_order": "antiferromagnetic", "kind_of_order_is_decided_in_this_method": true, "net_moment_μB_per_formula_unit": 0.0, "site_moments_μB": {"Ni2": [0.37, -0.37], "Ni3": [0.05, -0.05], "Ni4": [0.17, -0.17], "P2": [0.04, -0.04]}, "list_of_orders": [{"order": "the ground state's order (spins opposed in all of the Ni4–Ni4 pairs at 3.78 Å, all at 4.78 Å and all of the Ni2–Ni2 pairs at 5.49 Å)", "energy_meV_per_magnetic_atom": -4.9}, {"order": "spins opposed in none of the Ni4–Ni4 pairs at 3.78 Å, all at 4.78 Å and none of the Ni2–Ni2 pairs at 5.49 Å", "energy_meV_per_magnetic_atom": 0.0}, {"order": "parallel spins (0.3 μB on only half of the Ni)", "energy_meV_per_magnetic_atom": 0}]}, "structure": {"cell": {"a": 13.897, "b": 3.653, "c": 8.552, "beta": 125.43}, "sites": [["Sc", "2a", 0, 0, 0], ["Sc", "4i", 0.3216, 0, 0.3248], ["Ni", "2c", 0, 0, 0.5], ["Ni", "4i", 0.1671, 0, 0.425], ["Ni", "4i", 0.3094, 0, 0.9756], ["Ni", "4i", 0.4897, 0, 0.7109], ["P", "4i", 0.1089, 0, 0.8235], ["P", "4i", 0.3384, 0, 0.7375]], "relaxed_in": "r²SCAN", "starting_structure": "a calculated one from the Alexandria database"}, "ground_state": {"method": "r²SCAN", "program": "dft", "energy_above_hull_meV_per_atom": 0}, "notes_on_the_results": {"notes": ["By their coarse meshes of k-points, the list's energies can be several meV off.", "Spins are parallel out to 3.65 Å, and opposed in all of the Ni2–Ni2 pairs at 5.49 Å and in none at 5.79 Å. That leaves out the Ni atoms with smaller moments. The spins form alternating (1 0 −1) layers, 4.3 Å apart. DFT often gives a metal weak moments that the real one lacks, so this one's may not be real.", "This is the lowest state found from 13 collinear starts. The list's distances and energies, per magnetic atom, are from rougher runs with fewer k-points, on the structure relaxed from parallel spins. With the two compared states relaxed and with the full k-points, this state lies 5.0 meV per magnetic atom below parallel spins. The list leaves out further states, from +2.9 up. The atoms that count as magnetic here are 2/7 of the Ni."]}}